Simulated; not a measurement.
{"formula": "LiScO2", "space_group": "I4_1/amd", "property": "point defect", "of": {"defect": "Li on Sc's site"}, "method": {"name": "r²SCAN supercell at one k-point, searched from several starting structures in PBEsol, relaxed in VASP, given its energies by single points in our DFT code, corrected for its size, and set against HSE06's band edges", "program": "VASP 6.6.1 for the supercells' structures, with our DFT code for their energies, our DFT code for the band edges and the permittivity, and pydefect 0.10.1 for the correction", "known_error": "This sort of defect wasn't checked systematically, but donors' levels deeper than 0.1 eV were 0.4 eV from measured ones on average, and anion vacancies' 0.6 eV, and localised holes were up to 0.8 eV too deep; formation energies were 0.5 eV off for Schottky and Frenkel pairs, nearly all in halides, and a like calculation of neutral oxygen vacancies was 0.8 eV off. All those tests but the oxygen vacancies' had VASP's energies for the supercells, and not our DFT code's. The cells weren't relaxed again in our DFT code, which would usually change the energies only slightly. A capture's relaxation and emission peak are more sensitive to that."}, "notes": ["Charges from +2 to −2 were calculated, in a supercell of 96 atoms whose images lie 10.0 Å apart. There, at one mean-value k-point, away from Γ, VASP relaxed 16 defect structures with PBEsol, and then, with r²SCAN, the best at each charge that the defect held. A relaxation stops, often at its first step in the second functional, once it is predicted to gain under 4 meV more in the first or 8 meV in the second, and that gain is counted. One that runs out of steps may have up to 50 meV left. The size correction (after Kumagai and Oba) uses a static permittivity of 17 to 35 by axis.", "This Li has no valence electron left to give once the defect's charge is −2, so at +2 the further holes are on the host's atoms. Only the nearest neighbours are listed, so longer bonds may be left out. HSE06 often makes so wide a gap too narrow, by a few tenths of an eV or, in the widest, by over 2 eV, so levels may lie further from one edge or both than is given, and one just inside the true gap may be missed. The edges' error also passes into the formation energies of charged states, and of those with a shallow or localised carrier.", "The remaining notes are on the crystal's structure and ground state.", "The gap in r²SCAN is typically 20 to 30% too narrow, by our tests."], "caution": "Some of these results are doubtful; see the notes after them.", "values": {"host_band_gap_eV": 5.75, "stable_charges": null, "transition_levels": [{"charges": "+2/+1", "above_valence_band_eV": null, "below_conduction_band_eV": null}, {"charges": "+1/0", "above_valence_band_eV": null, "below_conduction_band_eV": null}, {"charges": "0/-1", "above_valence_band_eV": null, "below_conduction_band_eV": null}, {"charges": "-1/-2", "above_valence_band_eV": null, "below_conduction_band_eV": null}], "formation_energy_with_fermi_level_at_valence_band_top_eV": {"+2": null, "+1": null, "0": null, "-1": 3.74, "-2": 5.05}, "formation_energy_with_fermi_level_in_mid_gap_eV": -0.7, "growth_for_these_energies": {"favours_the_defect": "most", "chemical_potentials_from_elements_at_0_K_eV": {"Li": -2.42, "Sc": -8.37}, "in_equilibrium_with": ["O₂ gas at 1000 K and 1 bar", "solid Li₂O from the Materials Project"]}, "opposite_growth": {"chemical_potentials_from_elements_at_0_K_eV": {"Li": -0.13, "Sc": 0.0}, "in_equilibrium_with": ["elemental Sc", "solid Sc₂O₃ from the Materials Project"], "adds_to_formation_energy_eV": 6.08}, "unpaired_electrons": {"+2": null, "+1": null, "0": null, "-1": 1, "-2": 0}, "capture_of_a_carrier": {"charge_before": -1, "captures": "electron", "zero_phonon_line_eV": 4.44, "relaxation_energy_eV": 1.36, "mean_phonon_energy_meV": 62, "huang_rhys_factor": 21.9, "classical_barrier_to_nonradiative_capture_eV": 1.75, "emission_peak_if_radiative_eV": 3.08, "emission_width_at_300_K_eV": 0.75}}, "structure": {"origin_choice": 2, "cell": {"a": 4.18, "c": 9.277}, "sites": [["Li", "4a", 0, 0.75, 0.125], ["Sc", "4b", 0, 0.25, 0.375], ["O", "8e", 0, 0.25, 0.1461]], "relaxed_in": "r²SCAN", "starting_structure": "a calculated one from the Materials Project"}, "ground_state": {"method": "r²SCAN", "program": "our DFT code", "energy_above_hull_meV_per_atom": 0, "magnetic_order": "none"}, "notes_on_the_results": {"notes": ["Aligned by the mean electrostatic potential, HSE06's valence-band top lies 0.72 eV below r²SCAN's, and its conduction-band bottom 0.49 eV above r²SCAN's, whose gap is 4.55 eV with the supercell's settings. Unless it is said below, a deep level stays put while those edges move, so its depth changes by that edge's shift.", "The formation energies and levels are from single points in our DFT code with r²SCAN, at the same k-point, on the structures that VASP relaxed: the perfect cell's and the defect's at charges of +2, +1, 0, −1 and −2, and also as the trapped hole distorts it. The elements' energies are our DFT code's too, as the chemical potentials are. The structures, the spins, the orbitals that decide which states count and the relaxation that follows a capture are VASP's. So are r²SCAN's own gap and band edges above, and the energy by which the perfect crystal traps a carrier, which therefore compares only roughly with the energies here.", "At the level (−1/−2) the hole is localised on a single O (one with 4 Li and 2 Sc neighbours). Its energy is taken from the orbital that it empties, in the distorted cell with that orbital filled, since r²SCAN would spread it out, and moves with the valence-band top from r²SCAN to HSE06.", "At a charge of −2, it has 6 O at 2.15 to 2.24 Å, where Sc had 6 O at 2.11 Å. At a charge of +1, with one unpaired electron and 70% of the atoms' spin on two O, it has 5 O at 1.85 to 2.21 Å, where Sc had 6 O at 2.11 Å (of which 1 O is now 2.60 Å away), and lies 0.6 Å off the site, and one O atom has moved 1.5 Å off its site, and two O have formed a bond of 1.38 Å. At a charge of +2, it has 4 O at 1.84 to 1.94 Å, where Sc had 6 O at 2.11 Å (of which 2 O are now 2.39 to 2.42 Å away), and lies 0.7 Å off the site, and one O atom has moved 1.6 Å towards the defect's site, and two O have formed a bond of 1.48 Å. At a charge of −1 the defect has the localised hole. 75% of its orbital is on one O. The O's 2 bonds to Sc, of 2.04 Å, lengthen by 0.12 Å, and its 4 bonds to Li, of 2.06 to 2.24 Å, lengthen by between 0.03 and 0.59 Å.", "At a charge of 0 it or the atoms near it can rearrange, but the best such structure that was found didn't come out stable: it has 6 O at 1.96 to 2.37 Å, where Sc had 6 O at 2.11 Å, and 2 O atoms have moved 0.7 Å off their sites, and two O have formed a bond of 1.55 Å.", "At a charge of −1 the defect can capture an electron from the conduction-band bottom, which frees 4.44 eV. The atoms then move, by 2.1 amu^½ Å in mass-weighted distance, and give 1.36 eV to phonons, so the emission peaks at 3.08 eV. Of that relaxation, 0.39 eV is the correction for the cell's size, mostly for the ions' polarisation beyond it. The motion and its forces are only those within the cell. By the forces that set off that motion, the phonons' mean energy is 62 meV, and so the Huang–Rhys factor is 22. That makes the band 0.68 eV wide at half its height in the cold, and 0.75 eV at 300 K. The two states' parabolas cross 1.7 eV up, which is the classical barrier to capture without light. Any error in HSE06's gap passes into these energies. Stiff modes rule the phonons' mean energy, so the Huang–Rhys factor is a lower bound. The electron is taken from its band's edge, though by this method it first traps itself in this crystal, by 0.19 eV, which would lower the zero-phonon line by as much. In our tests in GaN, this method's emission peaks were 0.15 to 0.9 eV too low.", "The closed shell at a charge of 0 came out unstable beside a stable open one, from whose structure it wasn't started. So a lower form or spin of it may have been missed, and its energy and levels aren't settled. By this method a hole also traps itself in the perfect crystal, by 0.43 eV, so no more than the rest of its depth binds it to the defect.", "O₂ is taken as no richer than at 1000 K and 1 bar, and all else is at 0 K. With the Fermi level near enough to the conduction-band bottom its energy is below zero, so it would form until it had pushed the Fermi level back.", "With two or more holes, this defect may have a lower structure than the search found, since two O atoms can then bond, and not every pair was tried. So the values that this is likeliest to change aren't given, and the others are for the structures that were found.", "The remaining notes are on the crystal's structure and ground state.", "Learned potentials relaxed some other structures of this formula and put them higher, and DFT didn't calculate them, so one may still be lower."]}, "run_times": {"this_property": ["Our DFT code, r²SCAN single point (8 atoms, 128 k-points): 4 s on 4 vCPUs (Intel Xeon 6975P-C).", "Our DFT code, HSE06 single point with band energies (8 atoms, 75 k-points, bands at 2 k-points): 14 s on 16 vCPUs (Intel Xeon).", "Our DFT code, r²SCAN single point with band energies (8 atoms, 245 k-points, bands at 4 k-points): 10 s on 4 vCPUs (Intel Xeon).", "Our DFT code, r²SCAN DFPT Γ-point phonons, permittivity and Born charges with their ground state (8 atoms, 128 k-points, further k-points of its own for the field's response): 22 s on 4 vCPUs (AMD EPYC).", "pydefect, finite-size charge corrections, 24 runs: 2 to 11 s each on 4 vCPUs (AMD EPYC), summing to 90 s.", "Our DFT code, r²SCAN single point, 7 runs (96 atoms, 1 k-point): from 32 s to 92 s (spin-polarised, charged cell) on 4 vCPUs (Intel Xeon), summing to 6.2 min.", "Our DFT code, r²SCAN single point with band energies (8 atoms, 245 k-points, bands at 22 k-points): 5 s on 4 vCPUs (Intel Xeon).", "Its runs, timed or not, include those on the perfect crystal, and any on an element, but not those behind its hull of competing phases."]}}